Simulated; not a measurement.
{"series": "Ta on Al's site in AlN, at each charge, as a scatterer of heat", "what_changes": "the charge", "about": "These values are gathered from the members' own records, and the series may have further members that aren't given here. A pair of members is compared in the methods that have both. The methods disagree on it if two put it in opposite orders, each by more than any stated margin, and it's otherwise too close to tell if one is within that margin. Signs are counted likewise. A percentage is null where the mean size is within the margin. Agreement between methods doesn't show that they're right.", "quantities": [{"quantity": "the thermal resistivity that 1e20 defects per cm³ add at 300 K, in m K/kW", "methods_and_checks": ["Each value is from VASP's force constants in that method, our T-matrix for one defect, and phono3py's Boltzmann equation, with our own sum over the three lowest branches. HSE06 and PBEsol take part of their force constants from r²SCAN, so the three aren't independent. Scattering by free carriers is left out, and for dopants that give them the measured added resistivity is typically four times r²SCAN's. For other impurities r²SCAN's is typically off by a factor of 1.6, either way. Both missed our pass mark of 1.5. Defects nearly always lower the conductivity, so the tally of signs says little here."], "members": [{"member": "a charge of +2", "r²SCAN": 7.02, "HSE06": 7.13, "PBEsol": 7.59}, {"member": "a charge of +1", "note": "It's rough in every method, for a reason that its own record gives.", "r²SCAN": 7.0, "HSE06": 7.06, "PBEsol": 7.51}, {"member": "a charge of 0", "r²SCAN": 6.99, "HSE06": 6.88, "PBEsol": 7.6}], "agreement": {"all methods": {"on_each_member's_sign": {"agree": 3, "disagree": 0}, "on_each_pair's_order": {"agree": 1, "disagree": 2}}, "HSE06 against r²SCAN": {"on_each_member's_sign": {"agree": 3, "disagree": 0}, "on_each_pair's_order": {"agree": 3, "disagree": 0}, "mean_difference": 0.02, "mean_absolute_difference_as_percent_of_the_mean_size": 1.3, "mean_absolute_difference_in_changes_between_members_as_percent_of_their_mean_size": 733.3}, "PBEsol against r²SCAN": {"on_each_member's_sign": {"agree": 3, "disagree": 0}, "on_each_pair's_order": {"agree": 1, "disagree": 2}, "mean_difference": 0.563, "mean_absolute_difference_as_percent_of_the_mean_size": 8.0, "mean_absolute_difference_in_changes_between_members_as_percent_of_their_mean_size": 333.3}}}, {"quantity": "the fall in the conductivity, as a mean over directions, at 300 K with 1e20 defects per cm³, in per cent", "methods_and_checks": ["Each value is from VASP's force constants in that method, our T-matrix for one defect, and phono3py's Boltzmann equation, with our own sum over the three lowest branches. HSE06 and PBEsol take part of their force constants from r²SCAN, so the three aren't independent. Scattering by free carriers is left out, and for dopants that give them the measured added resistivity is typically four times r²SCAN's. For other impurities r²SCAN's is typically off by a factor of 1.6, either way. Both missed our pass mark of 1.5. Defects nearly always lower the conductivity, so the tally of signs says little here."], "members": [{"member": "a charge of +2", "r²SCAN": 70.4, "HSE06": 70.4, "PBEsol": 70.0}, {"member": "a charge of +1", "note": "It's rough in every method, for a reason that its own record gives.", "r²SCAN": 70.4, "HSE06": 70.2, "PBEsol": 69.8}, {"member": "a charge of 0", "r²SCAN": 70.3, "HSE06": 69.7, "PBEsol": 70.1}], "agreement": {"margin": 1.0, "all methods": {"on_each_member's_sign": {"agree": 3, "disagree": 0}, "on_each_pair's_order": {"agree": 0, "disagree": 0, "too_close_to_tell": 3}}, "HSE06 against r²SCAN": {"on_each_member's_sign": {"agree": 3, "disagree": 0}, "on_each_pair's_order": {"agree": 0, "disagree": 0, "too_close_to_tell": 3}, "mean_difference": -0.267, "mean_absolute_difference_as_percent_of_the_mean_size": 0.4, "mean_absolute_difference_in_changes_between_members_as_percent_of_their_mean_size": null}, "PBEsol against r²SCAN": {"on_each_member's_sign": {"agree": 3, "disagree": 0}, "on_each_pair's_order": {"agree": 0, "disagree": 0, "too_close_to_tell": 3}, "mean_difference": -0.4, "mean_absolute_difference_as_percent_of_the_mean_size": 0.6, "mean_absolute_difference_in_changes_between_members_as_percent_of_their_mean_size": null}}}, {"quantity": "the guest's mean stiffness against being moved alone, as a change in per cent from that of the atom that it replaces", "methods_and_checks": ["Each value is from VASP's force constants in that method, our T-matrix for one defect, and phono3py's Boltzmann equation, with our own sum over the three lowest branches. HSE06 and PBEsol take part of their force constants from r²SCAN, so the three aren't independent. Scattering by free carriers is left out, and for dopants that give them the measured added resistivity is typically four times r²SCAN's. For other impurities r²SCAN's is typically off by a factor of 1.6, either way. Both missed our pass mark of 1.5."], "members": [{"member": "a charge of +2", "r²SCAN": 86.0, "HSE06": 92.0, "PBEsol": 90.0}, {"member": "a charge of +1", "note": "It's rough in every method, for a reason that its own record gives.", "r²SCAN": 12.0, "HSE06": 17.0, "PBEsol": 19.0}, {"member": "a charge of 0", "r²SCAN": 14.0, "HSE06": 19.0, "PBEsol": 25.0}], "agreement": {"margin": 2.0, "all methods": {"on_each_member's_sign": {"agree": 3, "disagree": 0}, "on_each_pair's_order": {"agree": 2, "disagree": 0, "too_close_to_tell": 1}}, "HSE06 against r²SCAN": {"on_each_member's_sign": {"agree": 3, "disagree": 0}, "on_each_pair's_order": {"agree": 2, "disagree": 0, "too_close_to_tell": 1}, "mean_difference": 5.33, "mean_absolute_difference_as_percent_of_the_mean_size": 14.3, "mean_absolute_difference_in_changes_between_members_as_percent_of_their_mean_size": 1.4}, "PBEsol against r²SCAN": {"on_each_member's_sign": {"agree": 3, "disagree": 0}, "on_each_pair's_order": {"agree": 2, "disagree": 0, "too_close_to_tell": 1}, "mean_difference": 7.33, "mean_absolute_difference_as_percent_of_the_mean_size": 19.6, "mean_absolute_difference_in_changes_between_members_as_percent_of_their_mean_size": 9.5}}}]}